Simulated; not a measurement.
{"formula": "B6H10", "space_group": "Cmc2_1", "property": "effective masses", "method": {"name": "r²SCAN+rVV10 without spin–orbit coupling or phonons, as the bare bands' conductivity masses, averaged over each edge's carriers at 300 K", "program": "The DFT code and BoltzTraP2 26.3.1"}, "notes": ["A carrier's mass is the harmonic mean over directions.", "The distance to the next band is the least at one k-point, among the states within 0.1 eV of the edge.", "Coordinates of k are in the reciprocal axes of the conventional cell.", "The remaining notes are on the crystal's structure and ground state.", "A real form can lie above another if it is made at high pressure or temperature. DFT can also misrank two forms, as r²SCAN puts rutile above anatase, and hcp Co above bcc.", "In a crystal of molecules, the gap in r²SCAN+rVV10 was typically 35 to 45% narrower than by G₀W₀ in our tests."], "caution": "Some of these results are doubtful; see the notes after them.", "structure": {"cell": {"a": 7.489, "b": 9.012, "c": 8.327}, "sites": [["B", "4a", 0, 0.1931, 0], ["B", "4a", 0, 0.2526, 0.1992], ["B", "8b", 0.1094, 0.4302, 0.2022], ["B", "8b", 0.188, 0.2892, 0.0803], ["H", "4a", 0, 0.0699, 0.9506], ["H", "4a", 0, 0.1671, 0.3076], ["H", "8b", 0.1267, 0.2663, 0.9272], ["H", "8b", 0.1653, 0.2601, 0.5777], ["H", "8b", 0.1795, 0.4357, 0.0558], ["H", "8b", 0.2153, 0.4769, 0.2954]], "relaxed_in": "r²SCAN+rVV10", "starting_structure": "a calculated one from the Materials Project"}, "values": {"electron_mass_mₑ": 1.5, "electron_masses_by_direction_mₑ": {"along b": 0.81, "along a": 2.3, "along c": 2.6}, "electron_density_of_states_mass_mₑ": 1.8, "effective_density_of_conduction_states_at_300_K_per_cm3": 6.1e+19, "conduction_bottom_at": "zone-boundary point k = (0, 1, 0)", "distance_to_the_next_conduction_band_eV": 0.14, "hole_mass_mₑ": 3.7, "hole_masses_by_direction_mₑ": {"along b": 2.6, "along a": 4.0, "along c": 5.9}, "hole_density_of_states_mass_mₑ": 3.6, "effective_density_of_valence_states_at_300_K_per_cm3": 1.7e+20, "valence_top_at": "zone-boundary point k = (0, 1, 0)", "distance_to_the_next_valence_band_eV": 0.01}, "ground_state": {"method": "r²SCAN+rVV10", "program": "dft", "energy_above_hull_meV_per_atom": 47, "magnetic_order": "none"}, "notes_on_the_results": {"notes": ["The remaining notes are on the crystal's structure and ground state.", "Another structure of this formula, one from the Materials Project in space group P2_1/c, made of separate B₉H₁₅ molecules, lies 29 meV per atom below the crystal."], "on_the_method": {"known_error": "We have no test on crystals of molecules or on bands as narrow as its holes', whose masses depend strongly on the functional, and whose real carriers often hop as small polarons."}}, "run_times": {"this_property": ["r²SCAN+rVV10 single point with band energies, 5 runs (32 atoms, 32 k-points): from 10 s (bands at 42 k-points) to 16 s (bands at 320 k-points) on 16 vCPUs (AMD EPYC), summing to 59 s.", "BoltzTraP2, band interpolation and Boltzmann transport (32 atoms, 4 bands, 484 irreducible k-points): 5 s on 4 vCPUs (AMD EPYC).", "Together these used 16 vCPU-minutes."]}}